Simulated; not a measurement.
{"formula": "BaSr2Ge", "space_group": "Cmcm", "property": "plasma frequency and Fermi velocity", "method": {"name": "r²SCAN", "program": "The DFT code and BoltzTraP2 26.3.1", "known_error": "In our tests on 28 metals, its plasma frequencies missed the measured ones by 13% in the median and were mostly too high, most of all in the magnets Fe and FeSn, at 1.7 and 2.6 times the measured."}, "notes": ["BoltzTraP2 interpolated the bands from 306 irreducible k-points. The sums over the Fermi surface are at 300 K, without spin–orbit coupling. The plasma frequency is Drude's, unscreened. All electrons are taken to have one mean free path λ, which isn't calculated. Correlations that make electrons heavier are left out.", "These are the figures of the magnetic order that is given, and can change much with that order."], "caution": "Some of these results are doubtful; see the notes after them.", "values": {"plasma_frequency_eV": 1.04, "rms_fermi_velocity_1e5_m_per_s": 2.64, "resistivity_times_mean_free_path_1e-16_ohm_m2": 129, "lowest_plasma_frequency_eV": 0.69, "highest_plasma_frequency_eV": 1.32, "resistivity_times_mean_free_path_along_best_axis_1e-16_ohm_m2": 81.2, "resistivity_times_mean_free_path_along_worst_axis_1e-16_ohm_m2": 259, "spin_polarisation_of_current_percent": 5}, "structure": {"cell": {"a": 4.798, "b": 14.396, "c": 9.86}, "sites": [["Ba", "4c", 0, 0.0726, 0.25], ["Sr", "8f", 0, 0.3444, 0.0655], ["Ge", "4c", 0, 0.7504, 0.25]], "relaxed_in": "r²SCAN", "starting_structure": "a calculated one from the Alexandria database"}, "ground_state": {"method": "r²SCAN", "program": "dft", "energy_above_hull_meV_per_atom": null, "magnetic_order": "ferrimagnetic"}, "notes_on_the_results": {"notes": ["The plasma frequency is 1.32 eV along c, 1.02 along a and 0.69 along b, with a root mean square of 1.04.", "The resistivity times λ is 81.2 × 10⁻¹⁶ Ω m² along c, 140 along a and 259 along b, with a harmonic mean of 129.", "The mean plasma frequency is 0.76 eV for the majority spin and 0.72 eV for the minority spin, which add in squares. In these sums the two spins have 0.18 and 0.07 states per eV and atom, with root-mean-square velocities of 2.27 and 3.38 × 10⁵ m/s. With one relaxation time, the current's spin polarisation is 5%, in favour of the majority spin.", "In this method it has few carriers, whose number rests on a slight overlap of the bands, so these figures are only rough.", "The remaining notes are on the crystal's structure and ground state.", "The spin density's absolute value adds up to 1.08 μB per formula unit, and the moments within atomic spheres, without their signs, to 0.07. Before it's relaxed, this state lies 24 meV per atom below the one without spin. DFT often gives a metal weak moments that the real one lacks, so this one's may not be real.", "The lowest antiferromagnetic state lies 2.2 meV per atom above this one, with the full k-points and before either is relaxed.", "The energy above the hull has no value, since the competing phases weren't searched for spins that no one atom holds, which could lower them too. The crystal's state without spin lies at least 89 meV per atom above the hull, by our list of measured and predicted phases in the same method, and perhaps much more."]}, "run_times": {"this_property": ["r²SCAN single point with band energies, 5 runs (8 atoms, 320 k-points, spin-polarised): from 2.1 min (bands at 52 k-points) to 5.4 min (bands at 320 k-points) on 4 vCPUs (Intel Xeon), summing to 18 min.", "BoltzTraP2, band interpolation and Boltzmann transport, 3 runs (8 atoms, 11 bands): from 3 s (52 irreducible k-points) to 3 s (306 irreducible k-points) on 4 vCPUs (AMD EPYC), summing to 9 s.", "Together these used 71 vCPU-minutes."]}}